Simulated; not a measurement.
{"formula": "Cu2(PO4)F", "space_group": "C2/c", "property": "a calculation that gave no result", "of": {"calculation": "magnetocrystalline anisotropy", "settings": {"functional": "r2SCAN", "self-consistent": false}}, "method": {"name": "magnetocrystalline anisotropy, for the crystal as relaxed in r²SCAN", "program": "dft"}, "notes": ["The remaining notes are on the crystal's structure and ground state.", "r²SCAN can choose the wrong magnetic order, or give one to a crystal that really has none."], "caution": "The crystal's structure or ground state is in some doubt; see the notes after the results.", "structure": {"cell": {"a": 12.71, "b": 6.179, "c": 10.051, "beta": 119.2}, "sites": [["Cu", "8f", 0.0618, 0.2422, 0.0026], ["Cu", "8f", 0.1524, 0.3832, 0.3489], ["P", "8f", 0.1717, 0.1082, 0.8013], ["O", "8f", 0.0769, 0.0738, 0.6349], ["O", "8f", 0.137, 0.3046, 0.8679], ["O", "8f", 0.1824, 0.0853, 0.402], ["O", "8f", 0.2041, 0.3466, 0.1889], ["F", "8f", 0.0256, 0.3794, 0.4042]], "relaxed_in": "r²SCAN", "starting_structure": "a measured one from the Crystallography Open Database"}, "ground_state": {"method": "r²SCAN", "program": "dft", "energy_above_hull_meV_per_atom": 0, "magnetic_order": "antiferromagnetic"}, "notes_on_the_results": {"notes": ["The anisotropy is not settled, since second variation couldn't be solved, and self-consistent runs alone aren't made for an order of so low a symmetry. The finest k-mesh has 18 points, with a smearing of 0.05 eV.", "The remaining notes are on the crystal's structure and ground state.", "Without a U, the gap in r²SCAN of a compound with moments on an open d shell can be several times too narrow."]}, "run_times": {"this_calculation": ["r²SCAN single point with force-theorem magnetic anisotropy, stopped by an error (64 atoms, 18 k-points, spin-polarised): 4.0 min on 16 vCPUs (AMD EPYC).", "r²SCAN single point (64 atoms, 18 k-points, spin-polarised): 86 s on 16 vCPUs (AMD EPYC).", "pymatgen, Ewald sums of magnetic dipoles: 1 s on 4 vCPUs (AMD EPYC).", "Together these used 88 vCPU-minutes."]}}